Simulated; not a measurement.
{"formula": "V2MoSi", "space_group": "Ama2", "property": "relaxed structure and formation energy", "method": {"name": "r²SCAN", "program": "dft", "known_error": "On alloys and other crystals with few anions or none in our tests, it missed measured formation enthalpies by 0.05 eV per atom and volumes by 1.5% on average. Its competing phases and elements may have used any of our builds. Put on one zero, their energies agreed within 0.13 meV per atom in nine of ten, but about one magnetic run in fifty ended in another state."}, "notes": ["A learned potential took the relaxation's first steps, and DFT finished it. No distortion of lower symmetry was looked for, except any that an order of spins or orbitals brings, so the crystal may be unstable against one.", "The hull is built from a list of measured and predicted phases of these elements, in the same method. Most of those were relaxed by a learned potential and then loosely by DFT, which in a few left the potential's cell as it was.", "In our tests the cohesive energies of 22 transition metals missed by 0.4 eV per atom on average, and a compound carries its elements' errors in proportion.", "The states at the Fermi level are averaged over about 0.1 eV.", "A label such as V1 counts that element's sites, in the structure's order.", "The formation energy is relative to bcc V, bcc Mo and diamond Si.", "Our list of phases has no other structure of this formula, so none was compared."], "values": {"formation_energy_eV_per_atom": -0.521, "energy_above_hull_meV_per_atom": 0, "cohesive_energy_eV_per_atom": 5.43, "band_gap_eV": 0.0, "states_at_fermi_level_per_eV_per_atom": 0.52, "unenhanced_sommerfeld_coefficient_mJ_per_K2_per_mol_of_atoms": 1.23, "density_g_per_cm3": 7.02, "volume_Å3_per_atom": 13.35, "magnetic_order": "none", "dimensions_of_bonding": 3, "is_polar": true, "nearest_neighbours_Å": {"V–Mo": 2.36, "V–V": 2.36, "V–Si": 2.63}, "neighbours": {"V1": "6 V (2 at 2.36, 2 at 2.89 and 2 at 2.93 Å), 4 Si (2 at 2.63 and 2 at 2.68 Å) and 4 Mo (2 at 2.90 and 2 at 2.91 Å)", "V2": "4 Mo (1 at 2.36, 1 at 2.39 and 2 at 2.90 Å), 4 Si (3 at 2.63 and 1 at 2.66 Å) and 6 V (2 at 2.89, 2 at 2.92 and 2 at 2.93 Å)", "Mo": "8 V (2 at 2.36 to 2.39 and 6 at 2.90 to 2.91 Å), 4 Si (1 at 2.65, 2 at 2.66 and 1 at 2.70 Å) and 2 Mo at 2.90 Å", "Si": "8 V (5 at 2.63, 1 at 2.66 and 2 at 2.68 Å) and 4 Mo (1 at 2.65, 2 at 2.66 and 1 at 2.70 Å) [icosahedron]"}, "lowest_mixture_of_other_formulas": [{"formula": "V3Mo3Si2", "space_group": "R32", "share_of_atoms": 0.5, "formation_energy_eV_per_atom": -0.515, "structure_is_from": "the Materials Project"}, {"formula": "V5MoSi2", "space_group": "P-4m2", "share_of_atoms": 0.5, "formation_energy_eV_per_atom": -0.513, "structure_is_from": "OQMD"}], "energy_above_that_mixture_meV_per_atom": -8}, "structure": {"cell": {"a": 4.726, "b": 6.719, "c": 6.727}, "sites": [["V", "4a", 0, 0, 0], ["V", "4b", 0.25, 0.1271, 0.3773], ["Mo", "4b", 0.25, 0.3743, 0.1272], ["Si", "4b", 0.25, 0.2574, 0.7508]], "relaxed_in": "r²SCAN", "before_relaxation": {"source": "a calculated one from the Open Quantum Materials Database", "space_group": "Ama2", "cell": {"a": 4.724, "b": 6.757, "c": 6.763}, "sites": [["V", "4a", 0, 0, 0], ["V", "4b", 0.25, 0.127, 0.3773], ["Mo", "4b", 0.25, 0.3744, 0.1274], ["Si", "4b", 0.25, 0.2578, 0.7511]]}}, "notes_on_the_results": {"notes": ["The relaxed crystal is itself among the listed phases, one from OQMD.", "No lower state came from starting with parallel or opposed spins."]}, "run_times": {"relaxation_and_ground_state": ["The learned potential PET-OMat, first guess at the structure, which DFT may not use (8 atoms): 9 s on 4 vCPUs (Intel Xeon).", "r²SCAN single point, 6 runs (8 atoms): from 5 s (288 k-points, light settings) to 15 s (288 k-points, spin-polarised, light settings) on 4 vCPUs (AMD EPYC), summing to 65 s.", "r²SCAN single point, 4 runs (spin-polarised, light settings): from 17 s to 30 s (both of those: 16 atoms, 144 k-points) on 16 vCPUs (Intel Xeon), summing to 87 s.", "r²SCAN relaxation (8 atoms, 360 k-points, 5 steps): 13 s on 16 vCPUs (Intel Xeon).", "r²SCAN single point with band energies (8 atoms, 384 k-points, bands at 329 k-points): 11 s on 16 vCPUs (Intel Xeon).", "Together these used 35 vCPU-minutes."]}}